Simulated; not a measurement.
{"formula": "Pd9Au2Bi", "space_group": "P4/mmm", "property": "relaxed structure and formation energy", "method": {"name": "r²SCAN", "program": "our DFT code", "known_error": "On alloys and other crystals with few anions or none in our tests, it missed measured formation enthalpies by 0.05 eV per atom and volumes by 1.5% on average. Its competing phases and elements may have used any of our builds. Put on one zero, their energies agreed within 0.13 meV per atom in nine of ten, but about one magnetic run in fifty ended in another state."}, "notes": ["A learned potential took the relaxation's first steps, and DFT finished it. No distortion of lower symmetry was looked for, except any that an order of spins or orbitals brings, so the crystal may be unstable against one.", "The values with spin–orbit coupling rest on a further run, with no atom moved. All the others leave it out. In our tests on six compounds, our DFT code and VASP differed by 0.01 eV per atom on average in the coupling's effect on the formation energy.", "The hull is built from a list of measured and predicted phases of these elements, in the same method. Most of those were relaxed by a learned potential and then loosely by DFT, which in a few left the potential's cell as it was.", "In our tests the cohesive energies of 22 transition metals missed by 0.4 eV per atom on average, and a compound carries its elements' errors in proportion.", "Without spin–orbit coupling, which lowers free atoms of Tl, Pb, Bi and Po, the cohesive energy is too high.", "The states at the Fermi level are averaged over about 0.1 eV.", "A label such as Pd1 counts that element's sites, in the structure's order.", "The formation energy is relative to fcc Pd (ferromagnetic in r²SCAN, unlike the real metal; the moments lower that metal by about 10 meV per Pd atom), fcc Au and rhombohedral Bi.", "Our list of phases has no other structure of this formula, so none was compared."], "values": {"formation_energy_eV_per_atom": -0.128, "energy_above_hull_meV_per_atom": 14, "cohesive_energy_eV_per_atom": 3.96, "band_gap_eV": 0.0, "states_at_fermi_level_per_eV_per_atom": 0.75, "unenhanced_sommerfeld_coefficient_mJ_per_K2_per_mol_of_atoms": 1.77, "density_g_per_cm3": 13.45, "volume_Å3_per_atom": 16.06, "magnetic_order": "none", "formation_energy_with_spin_orbit_eV_per_atom": -0.113, "band_gap_with_spin_orbit_eV": 0.0, "states_at_fermi_level_with_spin_orbit_per_eV_per_atom": 0.76, "dimensions_of_bonding": 3, "is_polar": false, "nearest_neighbours_Å": {"Pd–Au": 2.78, "Pd–Pd": 2.79, "Pd–Bi": 2.86}, "neighbours": {"Pd1": "8 Pd at 2.86 Å and 4 Bi at 2.87 Å [cuboctahedron]", "Pd2": "4 Au at 2.78 Å and 8 Pd (4 at 2.79 and 4 at 2.87 Å) [cuboctahedron]", "Pd3": "8 Pd at 2.79 Å and 4 Au at 2.87 Å [cuboctahedron]", "Pd4": "8 Pd (2 at 2.79, 2 at 2.86 and 4 at 2.87 Å), 2 Au at 2.81 Å and 2 Bi at 2.86 Å [cuboctahedron]", "Au": "12 Pd (4 at 2.78, 4 at 2.81 and 4 at 2.87 Å) [cuboctahedron]", "Bi": "12 Pd (8 at 2.86 and 4 at 2.87 Å) [cuboctahedron]"}, "shortest_distances_of_other_pairs_Å": {"Au–Au": 3.78, "Au–Bi": 3.96}, "lowest_mixture_of_other_formulas": [{"formula": "Pd6AuBi", "space_group": "Fm-3m", "share_of_atoms": 0.667, "formation_energy_eV_per_atom": -0.184, "structure_is_from": "our own calculations"}, {"formula": "Pd3Au", "space_group": "Pm-3m", "share_of_atoms": 0.333, "formation_energy_eV_per_atom": -0.055, "structure_is_from": "the Materials Project"}], "energy_above_that_mixture_meV_per_atom": 14}, "structure": {"cell": {"a": 4.06, "c": 11.695}, "sites": [["Pd", "1a", 0, 0, 0], ["Pd", "2e", 0, 0.5, 0.5], ["Pd", "2g", 0, 0, 0.3359], ["Pd", "4i", 0, 0.5, 0.172], ["Au", "2h", 0.5, 0.5, 0.3382], ["Bi", "1c", 0.5, 0.5, 0]], "relaxed_in": "r²SCAN", "before_relaxation": {"source": "a calculated one from the Alexandria database", "space_group": "P4/mmm", "cell": {"a": 4.072, "c": 11.984}, "sites": [["Pd", "1a", 0, 0, 0], ["Pd", "2e", 0, 0.5, 0.5], ["Pd", "2g", 0, 0, 0.3356], ["Pd", "4i", 0, 0.5, 0.1723], ["Au", "2h", 0.5, 0.5, 0.3383], ["Bi", "1c", 0.5, 0.5, 0]]}}, "notes_on_the_results": {"notes": ["The relaxed crystal is itself among the listed phases, one from Alexandria.", "No lower state came from starting with parallel or opposed spins."]}, "run_times": {"relaxation_and_ground_state": ["The learned potential PET-MAD, first guess at the structure, which DFT may not use (12 atoms): 15 s on 4 vCPUs (AMD EPYC).", "Our DFT code, r²SCAN single point, 9 runs (12 atoms): from 12 s (50 k-points, spin-polarised) to 27 s (432 k-points) on 4 vCPUs, summing to 2.6 min.", "Our DFT code, r²SCAN single point, 4 runs (spin-polarised, light settings): from 18 s (24 atoms, 98 k-points) to 40 s (24 atoms, 108 k-points) on 16 vCPUs, summing to 1.7 min.", "Our DFT code, r²SCAN relaxation (12 atoms, 196 k-points, 5 steps): 6 s on 16 vCPUs (AMD EPYC).", "Our DFT code, r²SCAN single point with band energies (12 atoms, 256 k-points, bands at 115 k-points): 20 s on 16 vCPUs (Intel Xeon).", "Our DFT code, r²SCAN single point with density of states (12 atoms, 147 k-points, 1,176-point k-mesh for the density of states): 16 s on 16 vCPUs (Intel Xeon).", "Our DFT code, r²SCAN+SOC single point with density of states (12 atoms, 147 k-points, 1,176-point k-mesh for the density of states): 53 s on 16 vCPUs (Intel Xeon).", "Together these used 64 vCPU-minutes."]}}